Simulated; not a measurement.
{"formula": "CoRu7", "space_group": "P-6m2", "property": "surface energy and work function", "of": {"face": "(1 0 -1 1)", "terminations": ["CoRu, with 2 Ru at 1.06 Å beneath it as cut", "2 Ru, with 2 Ru at 1.03 Å and 2 Ru at 1.53 Å beneath it as cut"]}, "method": {"name": "r²SCAN on a slab", "program": "dft", "known_error": "In our r²SCAN tests on four faces of Fe and Ni, work functions were 0.25 to 1.0 eV too low, and Fe's mean surface energy matched measurement; other magnets' are untested."}, "notes": ["Those differ slightly, which adds to the error of any difference between the runs, and can by itself fail a check.", "The slab was started in the crystal's magnetic order, and no other was tried at the face.", "The surface stress is rough: in our test on one face of a metal, it went from 0.8 to 1.9 N/m with the mesh and the thickness.", "The moments are sizes, for each element's outermost atoms, however deep those lie. Each is within a sphere whose radius is about 0.4 of its atom's shortest bond, so a change in that bond at the face changes the value by that alone.", "The cut breaks 44.5 Ru–Ru (2.62 to 2.76 Å) and 14.8 Co–Ru (2.59 to 2.68 Å) bonds per nm², for the two new faces together.", "The slab's two sides differ, so its energy and stress are their means, and any pair of numbers is in the order of the terminations.", "The slab is bare and stoichiometric. A learned potential (PET-OMat) chose its cut and starting positions, from which r²SCAN relaxed it, with its middle held. A reconstruction may have been missed, and no other thickness was tried.", "The remaining notes are on the crystal's structure and ground state.", "r²SCAN puts the magnetic metals Cr, Fe and Co too low in energy beside many of their compounds, so one that has been made can seem unstable, most of all where that element is among its competing phases.", "r²SCAN can give a metal moments that are too large, or that the real one lacks, and can choose the wrong order."], "caution": "The crystal's structure or ground state is in some doubt; see the notes after the results.", "values": {"mean_surface_energy_J_per_m2": 3.13, "work_function_eV": [4.6, 4.65], "mean_tensile_surface_stress_averaged_over_directions_N_per_m": 3.3, "outer_atoms_move_out_from_slab_middle_A": [{"Ru": -0.14, "Co": -0.18}, {"Ru": -0.12}], "moment_within_spheres_of_topmost_atoms_μB": [{"Co": 1.9}, {"Co": 1.78}], "their_moment_within_spheres_in_the_crystal_μB": [{"Co": 1.44}, {"Co": 1.44}]}, "structure": {"cell": {"a": 5.368, "c": 4.224}, "sites": [["Co", "1a", 0, 0, 0], ["Ru", "1d", "1/3", "2/3", 0.5], ["Ru", "3j", 0.5001, 0.4999, 0], ["Ru", "3k", 0.838, 0.162, 0.5]], "relaxed_in": "r²SCAN", "starting_structure": "an ordered model of a disordered alloy, made by putting other elements into a structure from the Materials Project or the Crystallography Open Database and relaxing it with the learned potential PET-OMat", "slab": {"atoms": 64, "thickness_A": 12.5, "surface_cell": {"a": 6.83, "b": 10.21, "gamma": 75.2}}}, "ground_state": {"method": "r²SCAN", "program": "dft", "energy_above_hull_meV_per_atom": 77, "magnetic_order": "antiferromagnetic"}, "notes_on_the_results": {"notes": ["Another cut of this face gives 3.2 J/m², as the mean of its two sides.", "The remaining notes are on the crystal's structure and ground state.", "A non-collinear magnetic order, of which none was calculated, is likely to be lower."]}, "run_times": {"this_property": ["The learned potential PET-OMat, first guess at the structure, which DFT may not use (16 atoms): 8 s on 4 vCPUs (AMD EPYC).", "The learned potential PET-OMat, screening and relaxations of candidate slabs, 3 runs (at most 96 atoms): from 37 s (1 face) to 1.9 min (10 faces) on 16 vCPUs (Intel Xeon), summing to 3.2 min.", "r²SCAN relaxation in a fixed cell, 3 runs (spin-polarised, cell with vacuum): from 94 s (32 atoms, 63 k-points, 4 steps) to 3.9 min (48 atoms, 28 k-points, 5 steps) on 16 vCPUs, summing to 9.2 min.", "r²SCAN single point, 2 runs (spin-polarised, cell with vacuum): 9.3 min (32 atoms, 143 k-points) and 33 min (48 atoms, 66 k-points) on 16 vCPUs (AMD EPYC).", "r²SCAN single point (64 atoms, 48 k-points, spin-polarised, cell with vacuum): 37 min on 32 vCPUs (AMD EPYC).", "r²SCAN single point, 5 runs (spin-polarised): from 54 s (16 atoms, 1,001 k-points) to 7.8 min (64 atoms, 48 k-points, cell with vacuum) on 16 vCPUs, summing to 15 min.", "r²SCAN relaxation in a fixed cell, 2 runs (64 atoms, 24 k-points, spin-polarised, cell with vacuum, 4 steps): 1.7 h each on 16 vCPUs (AMD EPYC).", "Together these used 93 vCPU-hours.", "These runs were for 5 cuts of its faces together."]}}